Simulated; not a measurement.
{"formula": "Hf5Ga2Sb", "space_group": "I4/mcm", "property": "electric field gradients and quadrupole couplings", "method": {"name": "r²SCAN", "program": "dft", "known_error": "In our tests on 74 crystals, 83 quadrupole couplings of various elements lay typically 10% from the measured ones, and within 25% four times in five, though small ones can be far off."}, "notes": ["The gradients are for atoms at rest. Vzz is the tensor's principal value of largest size. A coupling is the size of eQVzz/h, for the isotope's tabulated quadrupole moment Q (Stone, IAEA, INDC(NDS)-0833, 2021). A site's number counts its element's sites in the structure's order.", "Spin–orbit coupling is left out, which can move the gradients at and beside Hf and Sb. In our tests it moved some heavy elements' by next to nothing, and Bi's in Bi₂Se₃ by over half."], "caution": "Some of these results are doubtful; see the notes after them.", "values": {"sites": {"Hf1": {"Vzz_1e21_V_per_m2": 40.9, "asymmetry": 0.0, "isotope": "177Hf", "quadrupole_coupling_size_MHz": 3331, "highest_NQR_line_MHz": 714}, "Hf2": {"Vzz_1e21_V_per_m2": 9.24, "asymmetry": 0.6, "isotope": "177Hf", "quadrupole_coupling_size_MHz": 753, "highest_NQR_line_MHz": 155}, "Ga": {"Vzz_1e21_V_per_m2": -4.7, "asymmetry": 0.89, "isotope": "69Ga", "quadrupole_coupling_size_MHz": 19.4, "highest_NQR_line_MHz": 10.9}, "Sb": {"Vzz_1e21_V_per_m2": 3.4, "asymmetry": 0.0, "Vzz_axis": "along c (towards a neighbouring Hf)", "isotope": "121Sb", "quadrupole_coupling_size_MHz": 44.6, "highest_NQR_line_MHz": 13.4}}}, "structure": {"cell": {"a": 7.16, "c": 12.46}, "sites": [["Hf", "4c", 0, 0, 0], ["Hf", "16l", 0.1576, 0.6576, 0.1497], ["Ga", "8h", 0.3626, 0.8626, 0], ["Sb", "4a", 0, 0, 0.25]], "relaxed_in": "r²SCAN", "starting_structure": "a calculated one from the Alexandria database"}, "ground_state": {"method": "r²SCAN", "program": "dft", "energy_above_hull_meV_per_atom": 36, "magnetic_order": "none"}, "notes_on_the_results": {"notes": ["By Löwdin's projections, Sb's p orbital along the axis of Vzz holds 1.20 electrons, and the two across it 1.21 each on average. These counts move charge from anions to cations, so they compare only between sites with like neighbours, and to about 0.03 electron. In our tests an imbalance of under 0.2 electron followed the gradient poorly.", "At Hf1, Hf2 and Ga, a coarser mesh of k-points may change the gradient by up to a quarter, or by 0.04 × 10²¹ V/m² where it is small.", "Where the asymmetry is near 1, Vzz's sign and axis say little."]}, "run_times": {"this_property": ["r²SCAN single point with electric field gradients (16 atoms, 600 k-points): 44 s on 16 vCPUs (Intel Xeon).", "r²SCAN single point with electric field gradients (16 atoms, 288 k-points): 84 s on 4 vCPUs (Intel Xeon).", "r²SCAN single point (16 atoms, 288 k-points): 2.1 min on 4 vCPUs (Intel Xeon).", "Together these used 26 vCPU-minutes."]}}